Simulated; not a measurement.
{"fragment": "CH3", "formula": "CH3", "covered_by": "CO*, 8 in the cell, or 7.1 a nm²", "face": "Mo(110)", "about": "Part of a network of reactions for the thermal atomic layer deposition of Mo on itself. The slab was cut from the crystal at rev-vdW-DF2's lattice (a = 3.149 Å), and is 6.7 Å thick, with its lowest 50% of atoms held. In rev-vdW-DF2's tests of this slab with Cl, CO and an adatom, a finer k-mesh than the energies' moved an energy of adsorption by up to 0.03 eV (1.5%), a wider cell (where the site was the same) by 0.02 eV (0.8%), and more held layers by 0.02 eV (0.9%), where the percentages are of those energies' mean size. ", "method": "Plane-wave PAW DFT in our DFT code. rev-vdW-DF2 made the structures and vibrations, from starts that learned potentials proposed, and r²SCAN+rVV10, optB88-vdW and RPBE are single points on those structures. optB88-vdW is close kin to rev-vdW-DF2, so their agreement shows little. RPBE has no dispersion, so it binds large fragments too weakly, to the slab and to each other. A star marks what is adsorbed. Energies are electronic, with no zero-point energy unless they say so. PET-MAD ran with D3 dispersion. The slab is Mo64, with its lowest 32 atoms held, in a cell of 1.12 nm² by 22.5 Å, with a dipole correction. Its k-mesh is 2×2 shifted for structures and 3×3 for energies, which are extrapolated from a Gaussian smearing of 0.2 eV. Each energy had a search for lower electronic states. rev-vdW-DF2's also tested for a magnet, and the other methods have spin only where it found one. In a bond or a structure the slab's atoms are marked (s) and the layer's (l), and z is from the slab's highest atom under the layer alone. Atoms count as bonded within 1.22 times the sum of their covalent radii plus 0.1 Å, and hollows of different stacking aren't told apart. Wavenumbers are with the slab held still, so by the reduced mass the stretch of a bond to one of its atoms is too low, by up to about half where that atom is much the lighter. The layer is held still too, so the stretch of a heavy atom's bond to one of its light atoms can be several times too low. The layer's copies are spectators, and whatever the equation names is added to them. Every structure has that same count, which stay whole on the slab but are arranged anew, and its energy is taken against the layer alone, as its own search arranged it, which needn't be the lowest way. What is added can squeeze the spectators into the rest of a small cell, which can cost more than on a wide face at this coverage. Only a metal atom that is added, bare or in a complex, may bond to spectators, and not if one of its ligands is their like. Any other bond to one counts as another species, and so as another step. Whether such a layer would form, or last at a process's temperature, isn't tested here.", "the_layer_alone_in_rev-vdW-DF2": {"copies_by_their_bonds": {"C to 3 Mo": 8}}, "known_errors": ["Against 9 binding energies of H, O and small molecules on Ru, Rh and Ir, derived from measurements, the mean absolute error was 0.33 eV (29% of the mean size) in rev-vdW-DF2, 0.49 (43%) in r²SCAN+rVV10, 0.33 (29%) in optB88-vdW and 0.29 (25%) in RPBE. In rev-vdW-DF2, all of them were too strong. RPBE's error is mostly that of NH₃ and two alkanes, which it binds too weakly or not at all. In rev-vdW-DF2, 7 differences between them of over 0.2 eV (0.61 on average) were 25% off, and 100% had the right sign. So rev-vdW-DF2 missed our pass mark (0.2 eV and 25%, with differences under 50% off and 85% right in sign). Trends between faces are barely tested. No measured case had a halogen, a precursor or a large ligand, or was on Mo or a compound.", "That check is of clean faces. Among spectators only two values were checked, water's binding among O on Ru and CO's barrier to burning among O on Rh (with 0.44 of a layer, against the measured 0.5), and the mean absolute error was 0.18 eV (20% of the mean size) in rev-vdW-DF2, 0.33 (37%) in r²SCAN+rVV10, 0.18 (21%) in optB88-vdW and 0.27 (30%) in RPBE. These are too few for a pass.", "A lower arrangement may exist. A fragment that is no step's reactant has seldom had such a start.", "Of 161 random states and tops on covered faces, a search twice as long from another seed found one lower by over 0.1 eV for 29 (18%), by 1.12 eV at most, and only a higher one for 25. It found one for 1 of the 2 that had none.", "In 14 random cases with no spin in the narrower cells, VASP's r²SCAN+rVV10 gave the saddles' heights over their two ends within 0.008 eV of this program's on average (1.0% of their mean size), and 0.04 eV at worst."], "search": "The learned potential PET-MAD relaxed 72 starts, and then 32 changes to the lowest. Some were set aside, as it bonded to a spectator (17 starts). Another learned potential relaxed the lowest again. DFT relaxed 5 of the proposed structures.", "reaction": "CH3(g) → CH3*", "its_energy_eV": {"covered": {"rev-vdW-DF2": -2.36, "r²SCAN+rVV10": -2.24, "optB88-vdW": -2.43, "RPBE": -1.82, "range": "0.61 eV, 28% of their mean size (0.19 eV without RPBE)", "signs": "agree"}, "clean": {"rev-vdW-DF2": -2.68, "r²SCAN+rVV10": -2.65, "optB88-vdW": -2.58, "RPBE": -2.04}}, "rise_from_the_clean_face_eV": {"rev-vdW-DF2": 0.32, "r²SCAN+rVV10": 0.41, "optB88-vdW": 0.15, "RPBE": 0.22, "range": "0.26 eV, 95% of their mean size (0.26 eV without RPBE)", "signs": "agree"}, "in_rev-vdW-DF2": {"bonded": "C to 3 Mo", "bonded_on_the_clean_face": "C to 3 Mo", "bonds_to_the_slab_Å": {"C1–Mo(s)": [2.29, 2.44, 2.45]}, "own_bonds_Å": {"C1–H2": 1.12, "C1–H3": 1.11, "C1–H4": 1.13}, "bader_charge_e": -0.42, "bader_charges_e": {"C1": -0.52, "H2": 0.02, "H3": 0.07, "H4": 0.01}, "work_function_eV": {"the_layer_alone": 6.35, "with_it": 6.01}, "wavenumbers_cm-1": "214 246 392 423 467 586 1238 1260 1334 2651 2741 2882", "to_the_nearest_spectators_Å": ["H2–C(l) 2.93", "H3–C(l) 2.99", "H4–O(l) 3.14"], "structure_Å": "C1 0.00 0.00 1.66; H2 0.97 0.39 2.07; H3 -0.78 0.50 2.28; H4 -0.03 -1.08 2.00; Mo(s) -0.27 -1.65 -0.13; Mo(s) -1.16 0.84 -0.13; Mo(s) 1.49 0.84 -0.09; C(l) 3.71 -0.46 1.44; C(l) -3.13 2.11 1.37; O(l) 1.93 -3.45 2.66"}, "run_times": ["a search for a fragment's layers with the learned potential PET-MAD (104 atoms): 2,762 s on 16 vCPUs (AMD EPYC).", "anneals by molecular dynamics, and relaxations with a learned potential, and not DFT (80 atoms): 121 s on one shared H100.", "relaxations with a learned potential, and not DFT, 2 runs (80 to 84 atoms): 1 s each on one shared H100.", "rev-vdW-DF2 relaxation of a slab in our DFT code, 9 runs (80 to 84 atoms): 62 to 416 s each on 16 vCPUs (AMD EPYC, Intel Xeon).", "rev-vdW-DF2 single point on a slab in our DFT code, with a search for lower electronic states, 3 runs (80 to 84 atoms): 67 to 550 s each on 16 vCPUs (AMD EPYC, Intel Xeon).", "a search for a fragment's poses with the learned potential PET-MAD (68 atoms): 51 s on 16 vCPUs (AMD EPYC).", "a search for a fragment's poses among spectators with the learned potential PET-MAD (84 atoms): 460 s on 16 vCPUs (Intel Xeon).", "r²SCAN+rVV10 single point on a slab in our DFT code, with a search for lower electronic states, 2 runs (80 to 84 atoms): 118 to 131 s each on 16 vCPUs (AMD EPYC).", "optB88-vdW single point on a slab in our DFT code, with a search for lower electronic states, 2 runs (80 to 84 atoms): 43 to 119 s each on 16 vCPUs (AMD EPYC, Intel Xeon).", "RPBE single point on a slab in our DFT code, with a search for lower electronic states, 2 runs (80 to 84 atoms): 37 to 45 s each on 16 vCPUs (AMD EPYC).", "rev-vdW-DF2 force constants of an adsorbate by finite differences in our DFT code (84 atoms): 307 s on 16 vCPUs (AMD EPYC)."]}